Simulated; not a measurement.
{"formula": "BaTeO3", "space_group": "Pnma", "property": "effective masses", "method": {"name": "r²SCAN without spin–orbit coupling or phonons, as the bare bands' conductivity masses, averaged over each edge's carriers at 300 K", "program": "The DFT code and BoltzTraP2 26.3.1", "known_error": "In our tests against HSE06 with spin–orbit coupling, r²SCAN's mean masses were 8% off for the electrons of 12 semiconductors and 13% off for the holes of nine, which were mostly too light."}, "notes": ["A carrier's mass is the harmonic mean over directions.", "The distance to the next band is the least at one k-point, among the states within 0.1 eV of the edge.", "Spin–orbit coupling on its heavy atoms can change the masses markedly.", "Coordinates of k are in the reciprocal axes of the conventional cell.", "The remaining notes are on the crystal's structure and ground state.", "A crystal with this formula and space group has been made, but this one began from another, predicted structure, and needn't have the same arrangement of atoms.", "The gap in r²SCAN is typically 20 to 30% too narrow, by our tests."], "values": {"electron_mass_mₑ": 2.0, "electron_masses_by_direction_mₑ": {"along a": 1.5, "along b": 1.6, "along c": 5.1}, "electron_density_of_states_mass_mₑ": 6.3, "effective_density_of_conduction_states_at_300_K_per_cm3": 4e+20, "conduction_bottom_at": "near k = (0, 0.28, 0)", "distance_to_the_next_conduction_band_eV": 0.0, "hole_mass_mₑ": 1.5, "hole_masses_by_direction_mₑ": {"along a": 1.1, "along c": 1.3, "along b": 3.1}, "hole_density_of_states_mass_mₑ": 1.6, "effective_density_of_valence_states_at_300_K_per_cm3": 5e+19, "valence_top_at": "Γ", "distance_to_the_next_valence_band_eV": 0.09}, "structure": {"cell": {"a": 6.964, "b": 9.076, "c": 6.304}, "sites": [["Ba", "4a", 0, 0, 0], ["Te", "4c", 0.0109, 0.25, 0.4884], ["O", "4c", 0.0944, 0.25, 0.7704], ["O", "8d", 0.157, 0.0959, 0.3728]], "relaxed_in": "r²SCAN", "starting_structure": "a calculated one from the Open Quantum Materials Database"}, "ground_state": {"method": "r²SCAN", "program": "dft", "energy_above_hull_meV_per_atom": 49, "magnetic_order": "none"}, "notes_on_the_results": {"notes": ["The remaining notes are on the crystal's structure and ground state.", "The crystal lies 49 meV per atom above another structure of this formula, a measured one (COD 1524714) in space group P2_1/m."]}, "run_times": {"this_property": ["r²SCAN single point with band energies, 6 runs (20 atoms, 24 k-points): from 9 s (bands at 204 k-points) to 47 s (bands at 320 k-points) on 16 vCPUs, summing to 3.3 min.", "r²SCAN single point with band energies (20 atoms, 24 k-points, bands at 1 k-point): 16 s on 4 vCPUs (Intel Xeon).", "BoltzTraP2, band interpolation and Boltzmann transport (20 atoms, 6 bands, 691 irreducible k-points): 15 s on 4 vCPUs (AMD EPYC).", "Together these used 55 vCPU-minutes."]}}